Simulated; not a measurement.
{"formula": "CdZnIn4O8", "space_group": "R3m", "property": "refractive index and optical absorption", "method": {"name": "r²SCAN by independent particles, moved to HSE06's gap, without excitons, local fields, phonons or spin–orbit coupling", "program": "dft", "known_error": "In our tests on 54 crystals with direct gaps over 1.2 eV, it missed the refractive index measured below the gap by 3% on average, while Abbe numbers were about a quarter too high, and absorption near the edge was often only half the measured."}, "notes": ["The onsets share the error of HSE06's gap. In our tests on 31 oxides and halides of Zn, Cd, Ga, In, Ge, Sn or Sb, HSE06's gap was nearly always narrower than the measured one, by 0.55 eV on average.", "The remaining notes are on the crystal's structure and ground state.", "The gap of an oxide of Zn, Cd, In or tetravalent Sn in r²SCAN is often half the real one."], "caution": "Some of these results are doubtful; see the notes after them.", "structure": {"cell": {"a": 6.459, "c": 15.419}, "sites": [["Cd", "3a", 0, 0, 0], ["Zn", "3a", 0, 0, 0.377], ["In", "3a", 0, 0, 0.7585], ["In", "9b", 0.1648, 0.8352, 0.2135], ["O", "3a", 0, 0, 0.1405], ["O", "3a", 0, 0, 0.6224], ["O", "9b", 0.1542, 0.8458, 0.4663], ["O", "9b", 0.1855, 0.8145, 0.9603]], "relaxed_in": "r²SCAN", "starting_structure": "a calculated one from the Alexandria database"}, "values": {"refractive_index_at_long_wavelengths": 2.01, "electronic_permittivity": 4.04, "refractive_index_at_589_nm": 2.11, "refractive_index_at_589_nm_by_polarisation": {"across c": 2.12, "along c": 2.09}, "birefringence_at_long_wavelengths": 0.026, "birefringence_at_589_nm": 0.03, "abbe_number": null, "onset_of_direct_absorption_at_1_per_μm_eV": 2.46, "onset_above_band_gap_eV": 0.39, "onset_of_direct_absorption_at_10_per_μm_eV": 3.65, "direct_absorption_at_589_nm_per_μm": 0.11, "efficiency_of_an_ideal_solar_cell_0.5_μm_thick_by_direct_absorption_percent": 12.2}, "ground_state": {"method": "r²SCAN", "program": "dft", "energy_above_hull_meV_per_atom": 50, "magnetic_order": "none"}, "notes_on_the_results": {"notes": ["Every transition is moved up by 1.09 eV, which makes the least direct gap 2.06 eV, as in HSE06. That is also its band gap.", "The transition across r²SCAN's least direct gap, at Γ, is weak: its Kane energy 2|p|²/m is 0.11 eV, as a mean over polarisations (0.17 across c and 0.00 along c). That is summed over the 2 transitions within about 0.03 eV of the lowest. The first transition at that point whose mean Kane energy is 1 eV or more lies 0.37 eV higher.", "Direct absorption that is under 1 per μm, but can still matter in a thick piece, begins at the least direct gap of 2.06 eV.", "The polarisations' onsets lie close together: their spread, from where one reaches 1 per μm to where all do, is 0.02 eV.", "Up to 9 eV, the mean ε₂, smoothed by 0.1 eV, has peaks of 2.7 at 6.2 eV and 2.9 at 6.6 eV.", "Light of 589 nm lies above the direct gap, so the index there is the real part of a complex one, which we haven't tested and which can change fast with the wavelength. The mean index rises by 0.0970 from 656 to 486 nm, for an Abbe number of 11.4, which doesn't count, since the crystal absorbs at or near those wavelengths.", "Sunlight (AM1.5G) offers 13.2 mA/cm² above the band gap of 2.06 eV, of which a film 500 nm thick on a mirror, with no reflection at its front, absorbs 7.6. With only the radiative loss of a perfect absorber with that gap, a film's efficiency would be 12.2%. That is as uncertain as the absorption near the edge.", "The shift exceeds the gap that it corrects, so the strength of the absorption near the edge is uncertain."]}, "run_times": {"this_property": ["HSE06 single point with band energies (14 atoms, 108 k-points, bands at 2 k-points): 51 s on 16 vCPUs (Intel Xeon).", "r²SCAN single point with independent-particle optics (14 atoms, 6×6×6 k-mesh, 107 bands, k·p interpolation between the k-points): 1.9 min on 4 vCPUs (Intel Xeon).", "r²SCAN single point with independent-particle optics (14 atoms, 6×6×6 k-mesh, 1 k-point for the optics, 19 empty bands): 49 s on 4 vCPUs (Intel Xeon).", "Together these used 24 vCPU-minutes."]}}